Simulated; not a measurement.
{"formula": "La3Ni2PdSn3", "space_group": "P-62m", "property": "Bader charges", "method": {"name": "r²SCAN, with Bader's analysis of the density", "program": "our DFT code", "known_error": "In our tests on over 100 crystals, our DFT code's and VASP's mean charges of an element differed by 0.01 e in the median, and by about 0.3 e at most, in perchlorates, where our DFT code's match a calculation with all the electrons."}, "notes": ["A Bader charge is not an oxidation state: in a salt it's usually smaller, and in an alloy it also counts how the atoms share the space.", "Our own script averages the atoms' charges, and gives any maximum of the density on a bond between two like atoms of a non-metal or metalloid to those atoms.", "Electrons between the atoms, as in an electride, count as an atom's unless the density has a maximum there.", "The values leave out spin–orbit coupling."], "values": {"mean_charges_e": {"La": 1.34, "Ni": -0.9, "Pd": -0.96, "Sn": -0.42}, "mean_basin_volumes_Å3": {"La": 22.5, "Ni": 20.0, "Pd": 21.1, "Sn": 25.6}}, "structure": {"cell": {"a": 7.496, "c": 4.22}, "sites": [["La", "3f", 0.419, 0, 0], ["Ni", "2d", "1/3", "2/3", 0.5], ["Pd", "1a", 0, 0, 0], ["Sn", "3g", 0.7467, 0, 0.5]], "relaxed_in": "r²SCAN", "starting_structure": "a calculated one from the Open Quantum Materials Database"}, "ground_state": {"method": "r²SCAN", "program": "our DFT code", "energy_above_hull_meV_per_atom": 42, "magnetic_order": "none"}, "run_times": {"this_property": ["Our DFT code, r²SCAN single point with Bader charges (9 atoms, 588 k-points): 43 s on 4 vCPUs (AMD EPYC)."]}}